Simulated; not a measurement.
{"formula": "Mn", "space_group": "Cmcm", "property": "orbital make-up of the electronic states", "method": {"name": "r²SCAN, with Löwdin's projections of the states", "program": "our DFT code", "known_error": "In our tests on 61 crystals, our DFT code and VASP agreed within 0.05 eV on a centre and 1 point on a share nine times in ten, but another choice of orbitals often changes a share by 10 to 60% of itself, and typically moves a centre by 0.1 eV, or by 0.3 for an early metal's d and 0.7 for a metal's p."}, "notes": ["Our DFT code projects the states on free atoms' orbitals, made orthogonal by Löwdin's method, and our own script averages over energy, so counts and shares are approximate.", "A shell's centre is the mean energy of the middle 80% of its filled states, over all its element's atoms, and its marks are the means around their 10% and 90% points. Its count includes its share of the bonds, so a formally empty shell has one too.", "Energies are from the Fermi level, and states are counted down to −12 eV. A shell may have gaps between its marks, so its centre is a mean and needn't be a level. Weight in a distant band can pull a mark far out, and the centre too.", "Densities of states are of both spins, and are converged to about 5%, except beside narrow peaks and in dips. Those at the Fermi level are averaged over about 0.1 eV, so beside a steep edge they take in its tail.", "The rest of the states lies in shells that aren't named, such as most elements' outer s, or in no orbital, as between the atoms. Most metals' empty p shells aren't projected on, so their neighbours' counts and shares take in part of that weight.", "The remaining notes are on the crystal's structure and ground state.", "r²SCAN can give a metal moments that are too large, or that the real one lacks, and can choose the wrong order.", "r²SCAN's large moments on Mn made several metals' volumes over 5% too large in our tests."], "structure": {"cell": {"a": 2.761, "b": 10.148, "c": 8.542}, "sites": [["Mn", "4c", 0, 0.0243, 0.25], ["Mn", "4c", 0, 0.7496, 0.25], ["Mn", "8f", 0, 0.3691, 0.0313]], "relaxed_in": "r²SCAN", "starting_structure": "a calculated one from the Alexandria database"}, "values": {"filled_shells": {"Mn 3d": {"electrons_per_atom": 5.6, "centre_eV": -3.43, "lower_mark_eV": -4.7, "upper_mark_eV": -1.4}}, "states_at_the_fermi_level_per_eV_per_atom": 0.53, "mean_states_per_eV_per_atom_in_ranges_from_the_fermi_level": {"−1.5 to 0 eV": 0.64, "−0.3 to 0 eV": 0.61, "0 to 0.3 eV": 0.47, "0 to 1.5 eV": 1.24}, "shares_at_the_fermi_level_percent": {"Mn 3d": 75, "the rest": 25}, "states_at_the_fermi_level_per_eV_per_atom_of_its_element": {"Mn 3d": 0.4}}, "ground_state": {"method": "r²SCAN", "program": "our DFT code", "energy_above_hull_meV_per_atom": 84, "magnetic_order": "antiferromagnetic"}, "notes_on_the_results": {"notes": ["Within 1.5 eV of the Fermi level the density of states, per eV and atom and averaged over about 0.1 eV, is highest (1.86) at +0.55 eV. Within 1.5 eV of the Fermi level it is lowest (0.45) at +0.10 eV.", "The remaining notes are on the crystal's structure and ground state.", "Another structure of this formula, in space group Im-3m, lies 84 meV per atom below the crystal."]}, "run_times": {"this_property": ["Our DFT code, r²SCAN single point with density of states (16 atoms, 208 k-points, 1,344-point k-mesh for the density of states, spin-polarised): 2.0 min on 16 vCPUs (AMD EPYC)."]}}